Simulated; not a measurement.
{"formula": "BiNiB3O7", "space_group": "Aem2", "property": "refractive index and optical absorption", "method": {"name": "r²SCAN+U by independent particles, moved to HSE06's gap, without excitons, local fields, phonons or spin–orbit coupling", "program": "dft", "known_error": "We have no test on magnets, and in our tests on 54 other crystals with direct gaps over 1.2 eV, it missed the refractive index measured below the gap by 3% on average."}, "notes": ["In a magnet one shift for all transitions is crude, and those within an ion's own shell, which colour many such crystals, are missing. If p, d or f levels of Bi form a band edge, spin–orbit coupling mixes them, which can brighten a weak or forbidden transition, though not one that parity forbids, and can shrink the spread between polarisations.", "Spin–orbit coupling, which is left out, narrows the band gap by an estimated 0.39 eV, and may move the onsets by as much.", "The onsets share the error of HSE06's gap. In our tests on 44 magnetic insulators of 3d metals, HSE06 missed the measured gap, mostly an edge of absorption, by 0.7 eV on average, and was usually too wide.", "The remaining notes are on the crystal's structure and ground state.", "In our tests on oxides of divalent Mn or Ni, the gap in r²SCAN with a U was mostly too narrow, by up to 1.8 eV.", "With spin–orbit coupling a gap in r²SCAN+U is usually too narrow, so it needn't be nearer the real one than the gap without.", "r²SCAN+U can choose the wrong magnetic order, or give one to a crystal that really has none."], "caution": "The crystal's structure or ground state is in some doubt; see the notes after the results.", "values": {"refractive_index_at_long_wavelengths": 1.97, "electronic_permittivity": 3.89, "refractive_index_at_589_nm": 2.01, "refractive_index_at_589_nm_by_polarisation": {"along a": 2.02, "along b": 2.02, "along c": 1.98}, "birefringence_at_long_wavelengths": 0.034, "birefringence_at_589_nm": 0.039, "abbe_number": 37, "onset_of_direct_absorption_at_1_per_μm_eV": 4.28, "onset_above_band_gap_eV": 0.19, "onset_of_direct_absorption_at_10_per_μm_eV": 5.38, "direct_absorption_at_589_nm_per_μm": 0, "efficiency_of_an_ideal_solar_cell_0.5_μm_thick_by_direct_absorption_percent": 0.0}, "structure": {"cell": {"a": 4.601, "b": 11.88, "c": 8.082}, "sites": [["Bi", "4c", 0.0448, 0.25, 0], ["Ni", "4a", 0, 0, 0.2003], ["B", "4b", 0.5, 0, 0.4455], ["B", "8d", 0.451, 0.1339, 0.6937], ["O", "4c", 0.3201, 0.25, 0.6858], ["O", "8d", 0.2417, 0.1389, 0.1899], ["O", "8d", 0.3114, 0.0729, 0.5497], ["O", "8d", 0.3224, 0.0767, 0.8427]], "relaxed_in": "r²SCAN+U (U = 2.4 eV on Ni)", "starting_structure": "a guess, made by putting other elements into another crystal's structure, and relaxing or resizing it with learned potentials"}, "ground_state": {"method": "r²SCAN+U", "program": "dft", "energy_above_hull_meV_per_atom": 0, "magnetic_order": "antiferromagnetic"}, "notes_on_the_results": {"notes": ["Every transition is moved up by 0.99 eV, which makes the least direct gap 4.14 eV, as in HSE06. The band gap in HSE06 is 4.08 eV, and without phonons nothing is absorbed between the two.", "The transition across r²SCAN+U's least direct gap is weak: its Kane energy 2|p|²/m is 0.42 eV, as a mean over polarisations (0.00 along a, 1.3 along b and 0.00 along c). The first transition at that point whose mean Kane energy is 1 eV or more lies 1.58 eV higher.", "Some polarisation reaches 1 per μm at 4.15 eV, and at 4.63 eV all of them do, a spread of 0.48 eV. By axis, it is first reached at 4.63 eV along a, 4.15 eV along b and 4.62 eV along c.", "Up to 11 eV, the mean ε₂, smoothed, has a peak of 4.8 at 7.7 eV.", "The remaining notes are on the crystal's structure and ground state.", "The ground state's band edges weren't searched for again with spin–orbit coupling, so its gap with that may be too wide."]}, "run_times": {"this_property": ["HSE06 single point with band energies (48 atoms, 16 k-points, bands at 4 k-points, spin-polarised): 2.9 min on 16 vCPUs (AMD EPYC).", "r²SCAN+U single point with independent-particle optics, 2 runs (48 atoms, 96 k-points, spin-polarised): 94 s (1 k-point for the optics, 86 empty bands) and 77 min (131 empty bands) on 16 vCPUs.", "Together these used 22 vCPU-hours."]}}